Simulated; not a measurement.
{"formula": "TaS2", "space_group": "P6_3/mmc", "property": "dilute substitutional solute", "of": {"solute": "Sb"}, "method": {"name": "r²SCAN+rVV10 supercell, relaxed in a fixed cell and corrected for its strain", "program": "dft", "known_error": "In pure non-magnetic metals, plain r²SCAN missed 22 measured heats of solution by 0.13 eV on average and up to 0.5, 32 changes of volume by 0.6 Å³ and up to 3.8, with transition metals' the worst, and 18 bindings with a vacancy by 0.07 eV and up to 0.2, and all three heats at saturation were 0.3 to 0.7 eV too high; no compound was checked; no magnet was checked in this functional."}, "notes": ["One atom of Sb took the place of one of Ta or S in a ferromagnetic supercell of 54 atoms that repeats every 10.0 Å, and the atoms were relaxed in the fixed cell. Each of two unlike sites was calculated.", "The values leave out spin–orbit coupling.", "The remaining notes are on the crystal's structure and ground state.", "The magnetic orders were compared without spin–orbit coupling, which is strong on Ta, and can change which is lowest."], "caution": "The crystal's structure or ground state is in some doubt; see the notes after the results.", "values": {"replaces": "Ta", "heat_of_solution_from_its_element_eV": 1.04, "chemical_potential_of_the_replaced_atom_for_that_heat_from_its_element_eV": -3.16, "heat_of_solution_at_saturation_eV": 1.49, "change_of_volume_Å3_per_solute_atom": 6.0}, "structure": {"cell": {"a": 3.328, "c": 12.2}, "sites": [["Ta", "2b", 0, 0, 0.25], ["S", "4f", "1/3", "2/3", 0.1226]], "relaxed_in": "r²SCAN+rVV10", "starting_structure": "a measured one from the Crystallography Open Database"}, "ground_state": {"method": "r²SCAN+rVV10", "program": "dft", "energy_above_hull_meV_per_atom": 0, "magnetic_order": "ferromagnetic", "kind_of_order_is_decided_in_this_method": false}, "notes_on_the_results": {"notes": ["Its heat of solution on Ta is 1.04 eV, counted from rhombohedral Sb (space group R-3m). That is for the growth of the host that favours the solute most, with a chemical potential, counted from the element at 0 K, of −3.16 eV for Ta, in equilibrium with solid TaS₃ from the Materials Project. The heat would be 2.09 eV on S, in the growth that favours each. So those differences needn't be site preferences. The Sb prefers the site of Ta to that of S by 1.34 eV where the host is grown poorest in Ta, and the site of Ta to that of S by 0.48 eV where it is poorest in S. At saturation the heat on Ta is 1.49 eV, with chemical potentials, counted from the elements at 0 K, of −0.45 eV for Sb and −3.16 eV for Ta, in equilibrium with solid TaS₃ from the Materials Project and solid Sb₂S₃ from the Materials Project. The higher the heat at saturation, the less dissolves.", "With the Sb on Ta, relaxing moves the nearest atoms: 6 S by 0.10 Å outwards. The Sb stays on the site, and as nearest neighbours has 6 S at 2.57 Å. By the cell's stress and the host's bulk modulus, each atom of Sb would swell the crystal by 6.0 Å³, or 31% of a mean atom's volume. The Sb has next to no moment. It changes the crystal's net moment by −4.06 μB.", "On S the Sb would change the volume by +6.4 Å³, and has 3 Ta at 2.81 Å and 4 S at 2.83 to 3.25 Å.", "No site between the atoms was calculated. Each cell was relaxed again after the Sb had been pushed 0.3 Å off its place, so that no symmetry could hold it. That relaxation gained 0.04 eV for the lone Sb on S, but a later run or check failed there, so the results above leave that out. A lower form may still have been missed. Zero-point motion and the entropy of vibrations are left out.", "The remaining notes are on the crystal's structure and ground state.", "The magnetic order is undecided, since the lowest states are too close to rank with confidence. DFT often gives a metal weak moments that the real one lacks, so this one's may not be real.", "Spin–orbit coupling takes the ground state's largest spin moment from 0.31 to 0.17 μB."]}, "run_times": {"this_property": ["Choice of a supercell: 3 s on 16 vCPUs (AMD EPYC).", "r²SCAN+rVV10 single point, 6 runs (spin-polarised): from 6 s (6 atoms, 1,620 k-points) to 69 min (54 atoms, 180 k-points) on 16 vCPUs (AMD EPYC), summing to 74 min.", "r²SCAN+rVV10 relaxation in a fixed cell, 8 runs (54 atoms, 3×3×3 k-mesh, spin-polarised): from 68 s (5 steps) to 7.0 min (19 steps) on 16 vCPUs (AMD EPYC), summing to 30 min.", "Together these used 28 vCPU-hours.", "Its runs, timed or not, include those on the perfect crystal, but not any shared ones behind its elements' energies and its competing phases."]}}